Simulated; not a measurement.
{"formula": "LaIr2SnP", "space_group": "P4/nmm", "property": "plasma frequency and Fermi velocity", "method": {"name": "r²SCAN", "program": "The DFT code and BoltzTraP2 26.3.1", "known_error": "In our tests on 28 metals, its plasma frequencies missed the measured ones by 13% in the median and were mostly too high, most of all in the magnets Fe and FeSn, at 1.7 and 2.6 times the measured."}, "notes": ["BoltzTraP2 interpolated the bands from 276 irreducible k-points. The sums over the Fermi surface are at 300 K, without spin–orbit coupling. The plasma frequency is Drude's, unscreened. All electrons are taken to have one mean free path λ, which isn't calculated. Correlations that make electrons heavier are left out."], "structure": {"origin_choice": 2, "cell": {"a": 4.165, "c": 10.934}, "sites": [["La", "2c", 0.25, 0.25, 0.2337], ["Ir", "2a", 0.75, 0.25, 0], ["Ir", "2c", 0.25, 0.25, 0.6697], ["Sn", "2b", 0.75, 0.25, 0.5], ["P", "2c", 0.25, 0.25, 0.8774]], "relaxed_in": "r²SCAN", "starting_structure": "a calculated one from the Open Quantum Materials Database"}, "values": {"plasma_frequency_eV": 3.45, "rms_fermi_velocity_1e5_m_per_s": 5.0, "resistivity_times_mean_free_path_1e-16_ohm_m2": 21.5, "lowest_plasma_frequency_eV": 2.38, "highest_plasma_frequency_eV": 3.88, "resistivity_times_mean_free_path_along_best_axis_1e-16_ohm_m2": 17.4, "resistivity_times_mean_free_path_along_worst_axis_1e-16_ohm_m2": 41.3}, "ground_state": {"method": "r²SCAN", "program": "dft", "energy_above_hull_meV_per_atom": 32, "magnetic_order": "none"}, "notes_on_the_results": {"notes": ["The plasma frequency is 3.88 eV in the ab plane and 2.38 along c, with a root mean square of 3.45. On their own k-mesh, these sums have 0.35 states per eV and atom at the Fermi level.", "The resistivity times λ is 17.4 × 10⁻¹⁶ Ω m² in the ab plane and 41.3 along c, with a harmonic mean of 21.5."]}, "run_times": {"this_property": ["r²SCAN single point with band energies (10 atoms, 256 k-points, bands at 50 k-points): 24 s on 4 vCPUs (Intel Xeon).", "r²SCAN single point with band energies, 4 runs (10 atoms, 256 k-points): from 9 s (bands at 115 k-points) to 19 s (bands at 276 k-points) on 16 vCPUs, summing to 54 s.", "BoltzTraP2, band interpolation and Boltzmann transport, 3 runs (10 atoms, 6 bands): from 3 s (50 irreducible k-points) to 4 s (276 irreducible k-points) on 4 vCPUs (AMD EPYC), summing to 11 s.", "Together these used 17 vCPU-minutes."]}}